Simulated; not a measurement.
{"formula": "Ti2Pd9Sb", "space_group": "P4/mmm", "property": "plasma frequency and Fermi velocity", "method": {"name": "r²SCAN", "program": "The DFT code and BoltzTraP2 26.3.1", "known_error": "In our tests on 28 metals, its plasma frequencies missed the measured ones by 13% in the median and were mostly too high, most of all in the magnets Fe and FeSn, at 1.7 and 2.6 times the measured."}, "notes": ["BoltzTraP2 interpolated the bands from 300 irreducible k-points. The sums over the Fermi surface are at 300 K, without spin–orbit coupling. The plasma frequency is Drude's, unscreened. All electrons are taken to have one mean free path λ, which isn't calculated. Correlations that make electrons heavier are left out."], "values": {"plasma_frequency_eV": 2.41, "rms_fermi_velocity_1e5_m_per_s": 2.91, "resistivity_times_mean_free_path_1e-16_ohm_m2": 27.6, "lowest_plasma_frequency_eV": 1.82, "highest_plasma_frequency_eV": 2.66, "resistivity_times_mean_free_path_along_best_axis_1e-16_ohm_m2": 22.6, "resistivity_times_mean_free_path_along_worst_axis_1e-16_ohm_m2": 49.3}, "structure": {"cell": {"a": 3.933, "c": 11.836}, "sites": [["Ti", "2g", 0, 0, 0.3368], ["Pd", "1c", 0.5, 0.5, 0], ["Pd", "2e", 0, 0.5, 0.5], ["Pd", "2h", 0.5, 0.5, 0.3379], ["Pd", "4i", 0, 0.5, 0.1776], ["Sb", "1a", 0, 0, 0]], "relaxed_in": "r²SCAN", "starting_structure": "a calculated one from the Alexandria database"}, "ground_state": {"method": "r²SCAN", "program": "dft", "energy_above_hull_meV_per_atom": 22, "magnetic_order": "none"}, "notes_on_the_results": {"notes": ["The plasma frequency is 2.66 eV in the ab plane and 1.82 along c, with a root mean square of 2.41. On their own k-mesh, these sums have 0.40 states per eV and atom at the Fermi level.", "The resistivity times λ is 22.6 × 10⁻¹⁶ Ω m² in the ab plane and 49.3 along c, with a harmonic mean of 27.6."]}, "run_times": {"this_property": ["r²SCAN single point with band energies (12 atoms, 256 k-points, bands at 56 k-points): 34 s on 4 vCPUs (AMD EPYC).", "r²SCAN single point with band energies, 4 runs (12 atoms, 256 k-points): from 13 s (bands at 126 k-points) to 25 s (bands at 320 k-points) on 16 vCPUs (AMD EPYC), summing to 74 s.", "BoltzTraP2, band interpolation and Boltzmann transport, 3 runs (12 atoms): from 3 s (10 bands, 56 irreducible k-points) to 4 s (10 bands, 126 irreducible k-points) on 4 vCPUs (AMD EPYC), summing to 10 s.", "Together these used 23 vCPU-minutes."]}}